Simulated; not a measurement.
{"formula": "NaInS2", "space_group": "R-3m", "property": "band gap", "method": {"name": "HSE06, without phonons or spin–orbit coupling, but for the values that name the coupling", "program": "dft", "known_error": "In our tests on 150 semiconductors to which it gave 1 to 4 eV, HSE06 missed the measured gap by 0.3 eV on average, and was up to about 1 eV too narrow in ionic ones."}, "notes": ["HSE06's band edges were sought on its k-mesh, at points where the ground state's bands lie at or near their edges, and where its own levels pointed to a narrower gap. So a place that symmetry doesn't fix is usually taken from those bands, and is only rough.", "Coordinates of k are in the reciprocal axes of the conventional cell."], "caution": "The crystal's structure or ground state is in some doubt; see the notes after the results.", "values": {"band_gap_eV": 2.8, "gap_type": "indirect", "valence_top_at": "near k = (0, 0.14, 1)", "conduction_bottom_at": "zone-boundary point k = (0, 0.5, 1)", "least_direct_gap_eV": 3.03, "least_direct_gap_at": "zone-boundary point k = (0, 0.5, 1)", "band_gap_with_spin_orbit_eV": 2.8}, "measured": ["Measured: band gap 2.3 eV."], "structure": {"cell": {"a": 3.822, "c": 19.915}, "sites": [["Na", "3a", 0, 0, 0], ["In", "3b", 0, 0, 0.5], ["S", "6c", 0, 0, 0.24]], "relaxed_in": "r²SCAN", "starting_structure": "a measured one from the Crystallography Open Database"}, "ground_state": {"method": "r²SCAN", "program": "dft", "energy_above_hull_meV_per_atom": 0, "band_gap_eV": 2.31, "magnetic_order": "none"}, "notes_on_the_results": {"notes": ["Spin–orbit coupling doesn't change the gap in r²SCAN on this structure, and so is taken not to change HSE06's.", "The remaining notes are on the crystal's structure and ground state.", "Learned potentials relaxed some other structures of this formula and put them higher, and DFT didn't calculate them, so one may still be lower."]}, "run_times": {"this_property": ["HSE06 single point with band energies (4 atoms, 108 k-points, bands at 4 k-points): 11 s on 16 vCPUs (AMD EPYC).", "r²SCAN+SOC single point with band energies (4 atoms, 108 k-points, with a search for the band edges over many further k-points): 11 s on 4 vCPUs (AMD EPYC).", "Together these used 3.7 vCPU-minutes.", "Of these, the runs added for a study of the band edges with spin–orbit coupling (methods run: r²SCAN+SOC) used 44 vCPU-seconds.", "A calculation may also rest on runs that weren't added for it."]}}